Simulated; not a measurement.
{"formula": "SrNbO3", "space_group": "Pm-3m", "property": "surface energy and work function", "of": {"face": "(1 1 0)", "termination": "half a plane of O, with SrNbO at 1.43 Å beneath it as cut"}, "method": {"name": "r²SCAN on a slab", "program": "dft", "known_error": "In our r²SCAN tests, work functions were 0.2 eV too low on average and up to 0.7 (37 faces of 16 crystals), and five elements' mean surface energies within 21% of measurement; compounds' are untested."}, "notes": ["The surface stress is rough: in our test on one face of a metal, it went from 0.8 to 1.9 N/m with the mesh and the thickness.", "The cut leaves half of one plane on each side, and a face that ends in a whole plane can have very different values.", "The cut breaks 26.0 Sr–O (2.86 Å) and 8.7 Nb–O (2.02 Å) bonds per nm², for the two new faces together.", "The slab is bare and stoichiometric. A learned potential (PET-OMat) chose its cut and starting positions, from which r²SCAN relaxed it, with its middle held. A reconstruction may have been missed, and no other thickness was tried.", "The remaining notes are on the crystal's structure and ground state.", "A measured crystal that otherwise matches it is reported with a distortion to a lower symmetry, which the calculated one lacks."], "structure": {"cell": {"a": 4.038}, "sites": [["Sr", "1a", 0, 0, 0], ["Nb", "1b", 0.5, 0.5, 0.5], ["O", "3c", 0, 0.5, 0.5]], "relaxed_in": "r²SCAN", "starting_structure": "a calculated one from the Materials Project", "slab": {"atoms": 25, "thickness_A": 14.3, "surface_cell": {"a": 4.04, "b": 5.71, "gamma": 90.0}}}, "values": {"surface_energy_J_per_m2": 1.49, "work_function_eV": 2.86, "tensile_surface_stress_averaged_over_directions_N_per_m": 1.4, "outer_atoms_move_out_from_slab_middle_A": {"O": -0.44}}, "ground_state": {"method": "r²SCAN", "program": "dft", "energy_above_hull_meV_per_atom": 4, "magnetic_order": "none"}, "notes_on_the_results": {"notes": ["Another cut of this face gives 1.73 J/m², as the mean of its two sides."]}, "run_times": {"this_property": ["The learned potential PET-OMat, screening and relaxations of candidate slabs, 3 runs (at most 112 atoms): from 79 s (1 face) to 3.0 min (7 faces) on 16 vCPUs (Intel Xeon), summing to 5.6 min.", "r²SCAN relaxation in a fixed cell, 7 runs (cell with vacuum): from 53 s (20 atoms, 81 k-points, 5 steps) to 19 min (60 atoms, 18 k-points, 20 steps) on 16 vCPUs, summing to 62 min.", "r²SCAN single point, 8 runs: from 16 s (10 atoms, 1,666 k-points) to 4.2 min (60 atoms, 42 k-points, cell with vacuum) on 16 vCPUs (AMD EPYC), summing to 11 min.", "r²SCAN single point, 5 runs: from 19 s (5 atoms, 3,332 k-points) to 58 s (5 atoms, 3,024 k-points) on 4 vCPUs (AMD EPYC), summing to 3.8 min.", "Together these used 21 vCPU-hours.", "These runs were for 7 cuts of its faces together."]}}